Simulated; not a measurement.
{"formula": "LiVOsSi", "space_group": "F-43m", "property": "spin–orbit splittings at the band edges", "method": {"name": "r²SCAN with spin–orbit coupling", "program": "dft", "known_error": "In our tests on 11 semiconductors with no atom heavier than tellurium, r²SCAN's split-off energies were typically 5% under the measured ones (in Carrier and Wei, arXiv:cond-mat/0403409), while its gaps are usually too narrow, and its spin splittings have had only one test against measurement (Sakano et al., arXiv:1205.3005)."}, "notes": ["The bands, and so the gap, were made self-consistent with spin–orbit coupling, with no atom moved.", "Coordinates of k are in the reciprocal axes of the conventional cell.", "The remaining notes are on the crystal's structure and ground state.", "In an intermetallic compound, boride, carbide or silicide of a transition metal, the gap in r²SCAN can be too wide as well as too narrow."], "caution": "Some of these results are doubtful; see the notes after them.", "structure": {"cell": {"a": 5.847}, "sites": [["Li", "4a", 0, 0, 0], ["V", "4c", 0.25, 0.25, 0.25], ["Os", "4b", 0.5, 0.5, 0.5], ["Si", "4d", 0.75, 0.75, 0.75]], "relaxed_in": "r²SCAN", "starting_structure": "a calculated one from the Open Quantum Materials Database"}, "values": {"r²SCAN_gap_without_the_coupling_eV": 0.3, "r²SCAN_gap_with_the_coupling_eV": 0.23, "valence_top_at": "near k = (0.49, 0.49, 0.49)", "conduction_bottom_at": "X", "valence_spin_splitting_meV": 6, "valence_spin_splitting_coefficient_α_eV_Å": 0.23, "conduction_spin_splitting_meV": 0, "conduction_spin_splitting_coefficient_α_eV_Å": "under 0.05"}, "ground_state": {"method": "r²SCAN", "program": "dft", "energy_above_hull_meV_per_atom": 0, "magnetic_order": "none"}, "notes_on_the_results": {"notes": ["r²SCAN's gap with the coupling, 0.23 eV, is well under HSE06's with spin–orbit coupling, 0.71, which can make the spin splittings many times too large.", "Without the coupling, neither edge is a threefold level that lies clear of the other bands, so no split-off energy is given.", "Spins at the valence edge: the band's two branches lie 6.0 meV apart. The edge lies 0.013 Å⁻¹ from L, where time reversal makes them meet, and 1.6 meV higher than the band there. Near L they part by 2αk, with a linear coefficient α of 0.23 eV Å along [1 1 1] and next to nothing across it. The two branches carry next to no spin.", "Spins at the conduction edge: the band's two branches lie within 1 meV of each other. Near X they have no splitting that is linear in k, or one with a coefficient under 0.05 eV Å. The fit gives about 0.021, which is too small to be resolved here."]}, "run_times": {"this_property": ["r²SCAN+SOC single point with band energies (4 atoms, 7×7×7 k-mesh, with a search for the band edges over many further k-points): 8 s on 4 vCPUs (AMD EPYC)."]}}